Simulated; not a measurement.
{"material": "monolayer MoSSe (S side down) on NiSi₂(111)", "family": "contacts to monolayer semiconductors", "design": {"channel": "S-down-MoSSe", "contact": "NiSi2", "face": null}, "system": "monolayer MoSSe (S side down) on NiSi₂(111)", "channel": "MoSSe (S side down)", "contact": "NiSi₂", "contact_structure": "fluorite", "contact_face": "(111)", "method": "One unstrained sheet on a slab of the contact, relaxed in r²SCAN+rVV10 by our DFT code, with 0.1 eV of Gaussian smearing, from a structure that the learned potential PET-MAD had chosen and relaxed. The free sheet's HSE06 band edges, with spin–orbit shifts from r²SCAN in VASP, are placed by the electrostatic potential at the sheet's innermost atoms. The values are the cells' weighted mean.", "check_against_measurements": {"summary": "Against published spectra of 18 monolayers on clean conductors (such as those of Bruix et al.), hole barriers were 0.20 eV off (root mean square, and 0.64 at worst), and the change from one channel to another 0.13 eV off, while three monolayer transistors' electron barriers (Xing et al. and Liu et al.) were 0.16 to 0.63 eV under the calculated ones. The change from one contact to another is much less sure: in those spectra it was 0.23 eV off, no better than predicting no change (0.20), and in devices, mostly of thicker flakes that were calculated as one sheet, it was 0.34 eV off against 0.42, a gain that rests on one laboratory's series, with only 5 of 14 large calculated changes measured at half their size or more. One more measured contact gave no result, as its relaxation didn't settle. A later comparison, with one spectrum each of MoSSe, WSSe, PtTe₂, phosphorene, arsenene and PbI₂ (such as that of Sakano et al.), was worse: their hole barriers were 0.38 eV off (0.73 for phosphorene), and a change of channel 0.41 eV, against 0.73 for predicting none. Beyond those, only the dichalcogenides of Mo and W, PtSe₂, InSe and GaSe were compared. The other properties, the metallic compounds and most of the other contacts weren't.", "properties": {"electron barrier": {"bar": "missed, with an error of 0.23 eV in a change of contact in spectra, against 0.20 for predicting no change, though it met the bar in devices and, over all the spectra, for a change of channel", "least_change_taken_as_resolved": "0.45 eV"}, "hole barrier": {"bar": "missed, with an error of 0.23 eV in a change of contact in spectra, against 0.20 for predicting no change, though it met the bar in devices and, over all the spectra, for a change of channel", "least_change_taken_as_resolved": "0.45 eV"}}, "failed": {"a barrier's change between two contacts, against spectra": "an error in a change of 0.23 eV, against a bar of 0.40 and 0.20 for predicting no change, though it beat that against devices"}}, "limits": "This is an ideal, clean and static contact to an undoped sheet, unlike a metal that is evaporated straight onto one. The free sheet's edges are moved rigidly, which leaves out the contact's screening of the gap and the mixing of their states. Barriers read from transistors can be far lower. Only pure Fe, Co and Ni have spin, and no charge density wave is looked for, though a contact's free top layer can relax into one. The sheet can shift one thin slab's work function by up to about 0.3 eV.", "notes": ["its edges are moved with the potential at its middle, so once carriers enter a band that lies on one side, the barriers can be off by about 0.3 eV"], "definitions": "The electron barrier is the sheet's conduction edge less the Fermi level, and the hole barrier the Fermi level less its valence edge. The spacing is between the two facing planes of atoms. The work of separation parts the two without letting either relax.", "free_sheet": {"structure": "Janus 2H", "lattice_A": [3.237, 3.237], "ionisation_energy_eV": 6.376, "electron_affinity_eV": 4.429}, "values": {"electron_barrier_eV": 0.326, "hole_barrier_eV": 1.621, "work_function_of_slab_underside_eV": 4.561, "vacuum_level_change_on_adding_sheet_eV": -0.539, "rigid_work_of_separation_J_per_m2": 0.387, "spacing_between_outer_planes_A": 3.009}, "cells": [{"contact_thickness": "9 planes", "contact_strains": [-0.0167, -0.0167], "area_A2": 36.29, "weight": 0.5, "values": {"electron_barrier_eV": 0.333, "hole_barrier_eV": 1.614, "work_function_of_slab_underside_eV": 4.549, "vacuum_level_change_on_adding_sheet_eV": -0.52, "rigid_work_of_separation_J_per_m2": 0.391, "spacing_between_outer_planes_A": 3.001}, "largest_force_eV_per_A": 0.036, "structure_from_learned_potential": {"cell_A": [[6.473, 0.0, 0.0], [-3.237, 5.606, 0.0], [0.0, 0.0, 27.969]], "symbols": ["Mo", "S", "Se", "Mo", "S", "Se", "Mo", "S", "Se", "Mo", "S", "Se", "Si", "Si", "Si", "Ni", "Ni", "Ni", "Si", "Si", "Si", "Si", "Si", "Si", "Ni", "Ni", "Ni", "Si", "Si", "Si", "Si", "Si", "Si", "Ni", "Ni", "Ni", "Si", "Si", "Si"], "positions_A": [[2.173, 5.58, 19.285], [2.176, 7.452, 17.773], [2.174, 7.452, 20.965], [0.554, 8.389, 19.285], [0.555, 10.264, 17.753], [0.558, 10.255, 20.968], [5.412, 5.584, 19.277], [5.42, 7.451, 17.752], [5.412, 7.451, 20.968], [3.798, 8.387, 19.284], [3.789, 10.25, 17.753], [3.792, 10.255, 20.969], [0.018, -0.014, 14.822], [3.222, 1.867, 14.824], [0.011, 3.756, 14.818], [2.162, 3.736, 14.019], [-1.075, 5.605, 14.012], [-1.076, 1.867, 14.048], [1.078, 1.869, 13.274], [-2.153, 3.732, 13.273], [1.086, 5.61, 13.275], [2.158, 3.737, 11.719], [2.158, 0.0, 11.719], [-1.079, 1.869, 11.719], [1.079, 1.869, 10.91], [-2.158, 3.737, 10.91], [1.079, 5.606, 10.91], [0.0, 0.0, 10.097], [3.237, 1.869, 10.097], [0.0, 3.737, 10.097], [1.079, 1.869, 8.543], [4.316, 3.737, 8.543], [4.316, 0.0, 8.543], [0.0, 0.0, 7.783], [3.237, 1.869, 7.783], [0.0, 3.737, 7.783], [2.158, 3.737, 7.0], [2.158, 0.0, 7.0], [-1.079, 1.869, 7.0]]}, "structure_after_dft": {"cell_A": [[6.473, 0.0, 0.0], [-3.237, 5.606, 0.0], [0.0, 0.0, 27.969]], "symbols": ["Mo", "S", "Se", "Mo", "S", "Se", "Mo", "S", "Se", "Mo", "S", "Se", "Si", "Si", "Si", "Ni", "Ni", "Ni", "Si", "Si", "Si", "Si", "Si", "Si", "Ni", "Ni", "Ni", "Si", "Si", "Si", "Si", "Si", "Si", "Ni", "Ni", "Ni", "Si", "Si", "Si"], "positions_A": [[2.182, 5.583, 19.278], [2.179, 7.454, 17.763], [2.179, 7.454, 20.968], [0.556, 8.386, 19.278], [0.561, 10.256, 17.746], [0.564, 10.256, 20.966], [5.416, 5.586, 19.27], [5.414, 7.455, 17.746], [5.412, 7.452, 20.967], [3.797, 8.394, 19.277], [3.797, 10.259, 17.745], [3.796, 10.261, 20.967], [0.007, -0.01, 14.749], [3.225, 1.868, 14.748], [0.005, 3.749, 14.749], [2.158, 3.738, 13.989], [-1.078, 5.606, 13.988], [-1.079, 1.87, 14.003], [1.077, 1.869, 13.263], [-2.157, 3.736, 13.262], [1.08, 5.607, 13.263], [2.158, 3.737, 11.717], [2.158, 0.0, 11.717], [-1.079, 1.869, 11.717], [1.079, 1.869, 10.897], [-2.158, 3.737, 10.897], [1.079, 5.606, 10.897], [0.0, 0.0, 10.092], [3.237, 1.869, 10.092], [0.0, 3.737, 10.092], [1.079, 1.869, 8.546], [4.316, 3.737, 8.546], [4.316, 0.0, 8.546], [0.0, 0.0, 7.807], [3.237, 1.869, 7.807], [0.0, 3.737, 7.807], [2.158, 3.737, 7.079], [2.158, 0.0, 7.079], [-1.079, 1.869, 7.079]]}}, {"contact_thickness": "12 planes", "contact_strains": [-0.0167, -0.0167], "area_A2": 36.29, "weight": 0.5, "values": {"electron_barrier_eV": 0.319, "hole_barrier_eV": 1.629, "work_function_of_slab_underside_eV": 4.573, "vacuum_level_change_on_adding_sheet_eV": -0.559, "rigid_work_of_separation_J_per_m2": 0.383, "spacing_between_outer_planes_A": 3.016}, "largest_force_eV_per_A": 0.037, "structure_from_learned_potential": {"cell_A": [[6.473, 0.0, 0.0], [-3.237, 5.606, 0.0], [0.0, 0.0, 31.112]], "symbols": ["Mo", "S", "Se", "Mo", "S", "Se", "Mo", "S", "Se", "Mo", "S", "Se", "Si", "Si", "Si", "Ni", "Ni", "Ni", "Si", "Si", "Si", "Si", "Si", "Si", "Ni", "Ni", "Ni", "Si", "Si", "Si", "Si", "Si", "Si", "Ni", "Ni", "Ni", "Si", "Si", "Si", "Si", "Si", "Si", "Ni", "Ni", "Ni", "Si", "Si", "Si"], "positions_A": [[2.168, 5.577, 22.428], [2.171, 7.45, 20.916], [2.169, 7.449, 24.108], [0.549, 8.386, 22.428], [0.551, 10.26, 20.897], [0.553, 10.252, 24.111], [5.407, 5.581, 22.42], [5.415, 7.448, 20.895], [5.406, 7.448, 24.112], [3.792, 8.384, 22.428], [3.784, 10.247, 20.897], [3.787, 10.253, 24.112], [0.016, -0.015, 17.963], [3.221, 1.866, 17.964], [0.009, 3.754, 17.958], [2.161, 3.735, 17.154], [-1.076, 5.604, 17.147], [-1.077, 1.866, 17.182], [1.076, 1.867, 16.413], [-2.154, 3.731, 16.412], [1.084, 5.608, 16.414], [2.158, 3.737, 14.864], [2.158, 0.0, 14.864], [-1.079, 1.869, 14.864], [1.079, 1.869, 14.036], [-2.158, 3.737, 14.036], [1.079, 5.606, 14.036], [0.0, 0.0, 13.247], [3.237, 1.869, 13.247], [0.0, 3.737, 13.247], [1.079, 1.869, 11.708], [4.316, 3.737, 11.708], [4.316, 0.0, 11.708], [0.0, 0.0, 10.921], [3.237, 1.869, 10.921], [0.0, 3.737, 10.921], [2.158, 3.737, 10.091], [2.158, 0.0, 10.091], [-1.079, 1.869, 10.091], [6.473, 0.0, 8.543], [3.237, 1.869, 8.543], [0.0, 3.737, 8.543], [2.158, 3.737, 7.788], [2.158, 0.0, 7.788], [-1.079, 1.869, 7.788], [1.079, 1.869, 7.0], [4.316, 3.737, 7.0], [4.316, 0.0, 7.0]]}, "structure_after_dft": {"cell_A": [[6.473, 0.0, 0.0], [-3.237, 5.606, 0.0], [0.0, 0.0, 31.112]], "symbols": ["Mo", "S", "Se", "Mo", "S", "Se", "Mo", "S", "Se", "Mo", "S", "Se", "Si", "Si", "Si", "Ni", "Ni", "Ni", "Si", "Si", "Si", "Si", "Si", "Si", "Ni", "Ni", "Ni", "Si", "Si", "Si", "Si", "Si", "Si", "Ni", "Ni", "Ni", "Si", "Si", "Si", "Si", "Si", "Si", "Ni", "Ni", "Ni", "Si", "Si", "Si"], "positions_A": [[2.176, 5.579, 22.427], [2.174, 7.45, 20.912], [2.174, 7.45, 24.116], [0.55, 8.382, 22.427], [0.557, 10.251, 20.896], [0.559, 10.252, 24.115], [5.411, 5.583, 22.419], [5.407, 7.451, 20.895], [5.407, 7.449, 24.117], [3.793, 8.39, 22.426], [3.793, 10.257, 20.894], [3.792, 10.258, 24.117], [0.005, -0.01, 17.884], [3.225, 1.867, 17.883], [0.004, 3.747, 17.883], [2.157, 3.737, 17.126], [-1.08, 5.606, 17.125], [-1.08, 1.869, 17.142], [1.076, 1.868, 16.408], [-2.158, 3.736, 16.408], [1.08, 5.607, 16.408], [2.158, 3.737, 14.86], [2.158, 0.0, 14.86], [-1.079, 1.869, 14.86], [1.079, 1.869, 14.033], [-2.158, 3.737, 14.033], [1.079, 5.606, 14.033], [0.0, 0.0, 13.227], [3.237, 1.869, 13.227], [0.0, 3.737, 13.227], [1.079, 1.869, 11.716], [4.316, 3.737, 11.716], [4.316, 0.0, 11.716], [0.0, 0.0, 10.902], [3.237, 1.869, 10.902], [0.0, 3.737, 10.902], [2.158, 3.737, 10.086], [2.158, 0.0, 10.086], [-1.079, 1.869, 10.086], [6.473, 0.0, 8.538], [3.237, 1.869, 8.538], [0.0, 3.737, 8.538], [2.158, 3.737, 7.81], [2.158, 0.0, 7.81], [-1.079, 1.869, 7.81], [1.079, 1.869, 7.08], [4.316, 3.737, 7.08], [4.316, 0.0, 7.08]]}}], "notes_on_the_results": {"notes": ["the sheet is polar, so its ionisation energy and affinity are those of the side that faces the contact; on the free sheet's far side the vacuum level differs from that side's by −0.74 eV, in r²SCAN"]}, "run_times": ["starting structure from the learned potential PET-MAD, 2 runs (39 to 48 atoms): 22 to 35 s each on 16 vCPUs (AMD EPYC).", "r²SCAN+rVV10 relaxation in our DFT code, 2 runs (39 to 48 atoms): 76 to 149 s each on 16 vCPUs (AMD EPYC).", "r²SCAN+rVV10 single point in our DFT code, 2 runs (39 to 48 atoms): 88 to 154 s each on 16 vCPUs (AMD EPYC).", "r²SCAN+rVV10 single points on the whole and its two parts in our DFT code, 2 runs (39 to 48 atoms): 83 to 162 s each on 16 vCPUs (AMD EPYC, Intel Xeon)."]}